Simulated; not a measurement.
{"fragment": "Hf(HN(CH3)2)(N(CH3)2)2(NH2)", "formula": "HfC6H21N4", "face": "HfN(100)", "about": "Part of a network of reactions for the thermal atomic layer deposition of HfN on itself. The slab was cut from the crystal at rev-vdW-DF2's lattice (a = 4.529 Å), and is 6.9 Å thick, with its lowest 50% of atoms held and Hf and N outermost. In rev-vdW-DF2 it had the lowest surface energy of 6 endings with the film's own formula, of 6 low-index faces that aren't polar, each in its smallest cell. In rev-vdW-DF2's tests of this slab with Cl, CO and an adatom, a finer k-mesh than the energies' moved an energy of adsorption by up to 0.02 eV (1.1%), a wider cell (where the site was the same) by 0.01 eV (0.6%), and more held layers by 0.07 eV (3.0%), where the percentages are of those energies' mean size. Its low work function can bring the program's warning of density in the vacuum, but 7.5 Å more vacuum moved the energies of NH₃, NH₂ and Br by at most 0.001 eV (0.1% of their binding). Vibrations are taken on a rigid slab, so by the reduced mass the stretch of a bond to one of its N, other than H's, can be a quarter or more too low.", "method": "Plane-wave PAW DFT. rev-vdW-DF2 made the structures and vibrations, from starts that learned potentials proposed, and r²SCAN+rVV10, optB88-vdW and RPBE are single points on those structures. optB88-vdW is close kin to rev-vdW-DF2, so their agreement shows little, and RPBE has no dispersion, so it binds large fragments too weakly. A star marks what is adsorbed. Each fragment is alone in its cell on a clean face, where a film that grows is crowded and rough. Energies are electronic, with no zero-point energy unless they say so. The slab is Hf60N60, with its lowest 60 atoms held, in a cell of 1.54 nm² by 27.5 Å, with a dipole correction. Its k-mesh is 2×2 shifted for structures and 3×3 shifted for energies, which are extrapolated from a Gaussian smearing of 0.2 eV. Each energy had a search for lower electronic states. rev-vdW-DF2's also tested for a magnet, and the other methods have spin only where it found one. Free molecules and solids were relaxed in rev-vdW-DF2 too, in cells and meshes of their own, and each method has one cutoff for them and the slab. Atoms count as bonded within 1.22 times the sum of their covalent radii plus 0.1 Å, and hollows of different stacking aren't told apart. Wavenumbers are with the slab held still, so by the reduced mass the stretch of a bond to one of its atoms is too low, by up to about half where that atom is much the lighter.", "search": "The learned potential PET-MAD relaxed 112 starts, which were made by docking it at random sites. It then tried 96 changes to the lowest. Another learned potential relaxed 144 more starts. DFT relaxed 3 of the proposed structures.", "known_errors": ["Against 9 binding energies of H, O and small molecules on Ru, Rh and Ir, derived from measurements, the mean absolute error was 0.33 eV (29% of the mean size) in rev-vdW-DF2, 0.49 (43%) in r²SCAN+rVV10, 0.33 (29%) in optB88-vdW and 0.29 (25%) in RPBE. In rev-vdW-DF2, all of them were too strong. RPBE's error is mostly that of NH₃ and two alkanes, which it binds too weakly or not at all. In rev-vdW-DF2, 7 differences between them of over 0.2 eV (0.61 on average) were 25% off, and 100% had the right sign. So rev-vdW-DF2 missed our pass mark (0.2 eV and 25%, with differences under 50% off and 85% right in sign). Trends between faces are barely tested. No measured case had a halogen, a precursor or a large ligand, or was on Mo or a compound.", "In all 26 whole reactions that were checked against tabulated enthalpies (of metal halides, carbonyls and RuO₄), all four methods put the way from the gaseous precursor to the film too far uphill, by a mean 1.6 to 1.9 eV a molecule (47% to 57% of the mean size). Their spread doesn't show this error, and how it's shared among the steps is unknown.", "A random 75 early fragments were searched again, about three times as hard and from another seed. In rev-vdW-DF2 that found a state over 0.1 eV lower (3% of a mean formation energy) in 6 of them, by at most 0.8 eV. The larger ones among them had had about 50 to 65 starts on PET-MAD, where later ones have 112."], "first_starts_that_became_something_else_on_PET-MAD": {"Hf(N(CH3)2)2(NH2)* + HN(CH3)2*": 3, "HfH(N(CH3)2)2(NH2)* + N(CH3)2*": 1}, "formation_energy_eV": {"reaction": "Hf(solid) + 6 CH4(g) + 4 NH3(g) → Hf(HN(CH3)2)(N(CH3)2)2(NH2)* + 7.5 H2(g)", "rev-vdW-DF2": 0.56, "r²SCAN+rVV10": 0.55, "optB88-vdW": 0.02, "RPBE": 4.68, "range": "4.66 eV, 321% of their mean size (0.54 eV without RPBE)", "signs": "too near zero to tell"}, "in_rev-vdW-DF2": {"bonded": "Hf to 4 Hf and 1 N; N to 1 Hf (×3)", "bonds_to_the_slab_Å": {"Hf1–N(s)": [2.15], "Hf1–Hf(s)": [3.12, 3.13, 3.15, 3.23], "N16–Hf(s)": [2.35], "N25–Hf(s)": [2.34], "N30–Hf(s)": [2.28]}, "own_bonds_Å": {"Hf1–N6": 2.42, "C2–N6": 1.48, "N6–C8": 1.48, "Hf1–N16": 2.28, "C12–N16": 1.47, "N16–C17": 1.47, "Hf1–N25": 2.31, "C21–N25": 1.47, "N25–C26": 1.47, "Hf1–N30": 2.21}, "bader_charge_e": -0.39, "bader_charges_e": {"Hf1": 1.8, "C2": 0.29, "N6": -1.03, "C8": 0.3, "C12": 0.29, "N16": -1.21, "C17": 0.3, "C21": 0.3, "N25": -1.21, "C26": 0.29, "N30": -1.32}, "work_function_eV": {"clean": 2.87, "with_it": 2.03}, "d_band_centre_of_the_bonded_atoms_when_clean_eV": 1.44, "largest_move_of_a_slab_atom_Å": 0.15, "wavenumbers_cm-1": "42 65 76 80 89 104 111 133 143 154 158 176 192 199 205 218 226 232 235 246 252 300 317 327 336 343 357 393 398 414 420 471 477 515 566 587 871 894 899 969 997 1018 1022 1048 1063 1065 1089 1092 1100 1112 1113 1189 1191 1195 1235 1360 1360 1385 1386 1387 1398 1405 1412 1416 1423 1424 1433 1437 1443 1448 1452 1458 1459 1464 1503 2756 2763 2777 2808 2820 2841 2843 2852 2904 2917 2959 2963 2992 2993 2998 3003 3036 3046 3331 3338 3400", "poses_and_their_eV_above_it_on_the_structures_mesh": [["Hf to 4 Hf and 1 N; N to 1 Hf (×3)", 0.0], ["Hf to 4 Hf and 1 N; N to 1 Hf (×3)", 0.25]], "structure_Å": "Hf1 0.00 0.00 2.16; C2 1.96 -1.07 4.74; H3 2.27 -1.81 3.99; H4 2.66 -0.22 4.69; H5 2.01 -1.51 5.75; N6 0.59 -0.59 4.42; H7 -0.02 -1.41 4.51; C8 0.13 0.41 5.40; H9 0.76 1.31 5.33; H10 -0.91 0.70 5.17; H11 0.18 0.03 6.44; C12 2.46 1.90 2.89; H13 2.94 0.97 2.56; H14 2.48 1.95 4.00; H15 3.09 2.76 2.54; N16 1.10 1.99 2.36; C17 0.50 3.22 2.91; H18 -0.49 3.41 2.48; H19 0.41 3.18 4.01; H20 1.13 4.10 2.67; C21 -2.58 -1.96 2.94; H22 -2.55 -1.81 4.05; H23 -3.23 -1.19 2.50; H24 -3.08 -2.94 2.78; N25 -1.24 -1.94 2.34; C26 -0.52 -3.10 2.87; H27 -0.54 -3.14 3.99; H28 -1.01 -4.06 2.55; H29 0.52 -3.10 2.53; N30 -1.91 1.12 2.27; H31 -2.73 0.66 2.67; H32 -1.88 2.06 2.68; Hf(s) -1.25 -1.93 0.01; Hf(s) 1.91 -1.16 -0.02; Hf(s) -2.06 1.22 0.00; Hf(s) 1.09 1.98 0.00; N(s) -0.10 0.04 0.01"}, "run_times": ["a search for a fragment's poses with the learned potential PET-MAD (152 atoms): 1,262 s on 16 vCPUs (AMD EPYC).", "relaxations with a learned potential, and not DFT (152 atoms): 30 s on one shared H100.", "rev-vdW-DF2 relaxation of a slab, 4 runs (120 to 152 atoms): 125 to 4,556 s each on 16 vCPUs (AMD EPYC, Intel Xeon).", "a run of the DFT code that needed more memory, 2 runs (120 to 152 atoms): 345 to 346 s each on 16 vCPUs (AMD EPYC).", "rev-vdW-DF2 single point on a slab, with a search for lower electronic states, 2 runs (120 to 152 atoms): 1,102 to 1,659 s each on 32 vCPUs (Intel Xeon).", "r²SCAN+rVV10 single point on a slab, with a search for lower electronic states, 2 runs (120 to 152 atoms): 744 to 994 s each on 16 vCPUs (AMD EPYC, Intel Xeon).", "optB88-vdW single point on a slab, with a search for lower electronic states, 2 runs (120 to 152 atoms): 323 to 507 s each on 16 vCPUs (Intel Xeon).", "RPBE single point on a slab, with a search for lower electronic states, 2 runs (120 to 152 atoms): 226 to 230 s each on 16 vCPUs (AMD EPYC, Intel Xeon).", "rev-vdW-DF2 single point on a slab, with a search for lower electronic states (120 atoms): 122 s on 16 vCPUs (AMD EPYC).", "rev-vdW-DF2 force constants of an adsorbate by finite differences in the DFT code, 6 runs (152 atoms): 1,760 to 2,988 s each on 16 vCPUs (AMD EPYC, Intel Xeon)."]}